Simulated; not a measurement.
{"formula": "RaAc2ZnS5", "space_group": "I4/mcm", "property": "relaxed structure and formation energy", "method": {"name": "r²SCAN+rVV10", "program": "dft", "known_error": "On compounds with a large volume per atom in our tests, it missed measured formation enthalpies by 0.06 eV per atom and volumes by 1.7% on average."}, "notes": ["A learned potential took the relaxation's first steps, and DFT finished it. No distortion of lower symmetry was looked for, except any that an order of spins or orbitals brings, so the crystal may be unstable against one.", "The values with spin–orbit coupling rest on a further run, with no atom moved. All the others leave it out.", "The hull is built from a list of measured and predicted phases of these elements, in the same method. Most of those were relaxed by a learned potential and then loosely by DFT, which in a few left the potential's cell as it was.", "A label such as S1 counts that element's sites, in the structure's order.", "The formation energy is relative to bcc Ra, hcp Zn, fcc Ac and orthorhombic S₈.", "Our list of phases has no other structure of this formula, so none was compared.", "Nearly all the compounds of Ra from which the hull is built are copies of like elements' compounds, so a missing competing phase is likelier than usual.", "Radium and actinium have no stable isotopes, so this crystal is radioactive.", "The gap in r²SCAN+rVV10 is typically 20 to 30% too narrow, by our tests.", "With spin–orbit coupling a gap in r²SCAN+rVV10 is usually too narrow, so it needn't be nearer the real one than the gap without."], "structure": {"cell": {"a": 8.23, "c": 13.79}, "sites": [["Ra", "4a", 0, 0, 0.25], ["Zn", "4b", 0, 0.5, 0.25], ["Ac", "8h", 0.1632, 0.6632, 0], ["S", "4c", 0, 0, 0], ["S", "16l", 0.1476, 0.6476, 0.3612]], "relaxed_in": "r²SCAN+rVV10", "before_relaxation": {"source": "a guess, made by putting other elements into another crystal's structure, with its cell estimated from like compounds, by learned potentials and a fit to DFT's volumes", "space_group": "I4/mcm", "cell": {"a": 8.311, "c": 13.854}, "sites": [["Ra", "4a", 0, 0, 0.25], ["Zn", "4b", 0, 0.5, 0.25], ["Ac", "8h", 0.1658, 0.6658, 0], ["S", "4c", 0, 0, 0], ["S", "16l", 0.1455, 0.6455, 0.3616]]}}, "values": {"formation_energy_eV_per_atom": -2.207, "energy_above_hull_meV_per_atom": 0, "cohesive_energy_eV_per_atom": 5.14, "band_gap_eV": 2.3, "gap_is_direct": false, "least_direct_gap_eV": 2.38, "density_g_per_cm3": 6.44, "volume_Å3_per_atom": 25.95, "magnetic_order": "none", "formation_energy_with_spin_orbit_eV_per_atom": -2.202, "band_gap_with_spin_orbit_eV": 2.2, "least_direct_gap_with_spin_orbit_eV": 2.39, "dimensions_of_bonding": 3, "is_polar": false, "nearest_neighbours_Å": {"Zn–S": 2.3, "Ac–S": 2.92, "Ra–S": 3.45}, "neighbours": {"Ra": "10 S (2 at 3.45 and 8 at 3.50 Å)", "Zn": "4 S at 2.30 Å [ZnS₄ tetrahedron, angles 96 to 116°]", "Ac": "8 S (2 at 2.92, 2 at 3.08 and 4 at 3.20 Å) and 1 Ac at 3.80 Å", "S1": "4 Ac at 3.08 Å and 2 Ra at 3.45 Å", "S2": "1 Zn at 2.30 Å, 3 Ac (1 at 2.92 and 2 at 3.20 Å) and 2 Ra at 3.50 Å"}, "shortest_distances_of_other_pairs_Å": {"Zn–Ac": 3.94}, "lowest_mixture_of_other_formulas": [{"formula": "RaAc2S4", "space_group": "I-42d", "share_of_atoms": 0.778, "formation_energy_eV_per_atom": -2.502, "structure_is_by_analogy": true}, {"formula": "ZnS", "space_group": "F-43m", "share_of_atoms": 0.222, "formation_energy_eV_per_atom": -0.973, "structure_is_from": "the Materials Project"}], "energy_above_that_mixture_meV_per_atom": -45}, "notes_on_the_results": {"notes": ["Through its 10 S, Ra shares faces with 8 Ac, edges with 4 Ra and 4 Zn, and corners with 2 Ra and 8 Ac. Through its 4 S, Zn shares edges with 4 Ra and 4 Ac, and corners with 4 Ac. Through its 8 S, Ac shares faces with 4 Ra and 5 Ac, edges with 2 Zn, and corners with 4 Ra, 2 Zn and 2 Ac.", "The relaxed crystal is itself among the listed phases, one built by analogy with a form of BaLa₂ZnS₅.", "No moments survive from a start with parallel spins.", "The band gap is indirect, from Γ to the zone-boundary point k = (0, 0, 1). The least direct gap lies at the zone-boundary point k = (0, 0, 1). Here k is in the reciprocal axes of the conventional cell."]}, "run_times": {"relaxation_and_ground_state": ["The learned potential PET-MAD, first guess at the structure, which DFT may not use (18 atoms): 10 s on 4 vCPUs (Intel Xeon).", "r²SCAN+rVV10 single point, 2 runs (18 atoms): 57 s (16 k-points) and 2.5 min (3×3×3 k-mesh, spin-polarised) on 4 vCPUs (Intel Xeon).", "r²SCAN+rVV10 single point (18 atoms, 5×5×5 k-mesh): 32 s on 16 vCPUs (Intel Xeon).", "r²SCAN+rVV10 relaxation (18 atoms, 3×3×3 k-mesh, 6 steps): 38 s on 16 vCPUs (AMD EPYC).", "r²SCAN+rVV10 single point with band energies, 2 runs (18 atoms, 3×3×3 k-mesh): 11 s (bands at 14 k-points) and 36 s (bands at 37 k-points) on 16 vCPUs.", "r²SCAN+rVV10+SOC single point with band energies, 2 runs (18 atoms, 16 k-points): 84 s (bands at 7 k-points) and 14 min (with a search for the band edges over many further k-points) on 16 vCPUs (Intel Xeon).", "Together these used 4.8 vCPU-hours."]}}